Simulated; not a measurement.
{"formula": "Ta5Ru3", "space_group": "Cmmm", "property": "relaxed structure and formation energy", "method": {"name": "r²SCAN", "program": "dft", "known_error": "On alloys and other crystals with few anions or none in our tests, it missed measured formation enthalpies by 0.05 eV per atom and volumes by 1.5% on average. Its competing phases and elements may have used one too. Put on one zero, their energies agreed within 0.13 meV per atom in nine of ten, but about one magnetic run in fifty ended in another state."}, "notes": ["A learned potential took the relaxation's first steps, and DFT finished it. No distortion of lower symmetry was looked for, except any that an order of spins or orbitals brings, so the crystal may be unstable against one.", "The values with spin–orbit coupling rest on a further run, with no atom moved. All the others leave it out.", "The hull is built from a list of measured and predicted phases of these elements, in the same method. Most of those were relaxed by a learned potential and then loosely by DFT, which in a few left the potential's cell as it was.", "In our tests the cohesive energies of 22 transition metals missed by 0.4 eV per atom on average, and a compound carries its elements' errors in proportion.", "The states at the Fermi level are averaged over about 0.1 eV.", "A label such as Ta1 counts that element's sites, in the structure's order.", "The formation energy is relative to bcc Ta and hcp Ru.", "Our list of phases has no other structure of this formula, so none was compared."], "values": {"formation_energy_eV_per_atom": -0.357, "energy_above_hull_meV_per_atom": 14, "cohesive_energy_eV_per_atom": 7.69, "band_gap_eV": 0.0, "states_at_fermi_level_per_eV_per_atom": 0.5, "unenhanced_sommerfeld_coefficient_mJ_per_K2_per_mol_of_atoms": 1.18, "density_g_per_cm3": 15.53, "volume_Å3_per_atom": 16.14, "magnetic_order": "none", "formation_energy_with_spin_orbit_eV_per_atom": -0.365, "band_gap_with_spin_orbit_eV": 0.0, "states_at_fermi_level_with_spin_orbit_per_eV_per_atom": 0.49, "dimensions_of_bonding": 3, "is_polar": false, "nearest_neighbours_Å": {"Ta–Ru": 2.72, "Ta–Ta": 2.76}, "neighbours": {"Ta1": "8 Ta at 2.76 Å and 6 Ru (2 at 3.19 and 4 at 3.21 Å)", "Ta2": "8 Ta (2 at 2.76, 4 at 3.18 and 2 at 3.19 Å) and 6 Ru at 2.76 Å", "Ta3": "6 Ru (2 at 2.72, 2 at 2.76 and 2 at 2.80 Å) and 8 Ta (2 at 2.76, 5 at 3.18 and 1 at 3.20 Å)", "Ru1": "10 Ta (8 at 2.76 and 2 at 3.19 Å) and 4 Ru at 3.15 Å", "Ru2": "10 Ta (8 at 2.72 to 2.80 and 2 at 3.21 Å) and 4 Ru (2 at 3.15 and 2 at 3.19 Å)"}, "lowest_mixture_of_other_formulas": [{"formula": "Ta3Ru", "space_group": "P4/mmm", "share_of_atoms": 0.5, "formation_energy_eV_per_atom": -0.313, "structure_is_from": "Alexandria"}, {"formula": "TaRu", "space_group": "P2/m", "share_of_atoms": 0.5, "formation_energy_eV_per_atom": -0.429, "structure_is_from": "our own calculations"}], "energy_above_that_mixture_meV_per_atom": 14}, "structure": {"cell": {"a": 6.387, "b": 8.987, "c": 4.5}, "sites": [["Ta", "2a", 0, 0, 0], ["Ta", "4e", 0.25, 0.25, 0], ["Ta", "4h", 0.2508, 0, 0.5], ["Ru", "2b", 0.5, 0, 0], ["Ru", "4j", 0, 0.2552, 0.5]], "relaxed_in": "r²SCAN", "before_relaxation": {"source": "a calculated one from the Alexandria database", "space_group": "Cmmm", "cell": {"a": 6.438, "b": 9.04, "c": 4.52}, "sites": [["Ta", "2a", 0, 0, 0], ["Ta", "4e", 0.25, 0.25, 0], ["Ta", "4h", 0.2508, 0, 0.5], ["Ru", "2b", 0.5, 0, 0], ["Ru", "4j", 0, 0.2551, 0.5]]}}, "notes_on_the_results": {"notes": ["The relaxed crystal is itself among the listed phases, one from Alexandria.", "No lower state came from starting with parallel or opposed spins."]}, "run_times": {"relaxation_and_ground_state": ["The learned potential PET-MAD, first guess at the structure, which DFT may not use (8 atoms): 10 s on 4 vCPUs (AMD EPYC).", "r²SCAN single point, 9 runs (8 atoms): from 7 s (240 k-points, light settings) to 16 s (240 k-points, spin-polarised, light settings) on 4 vCPUs (AMD EPYC), summing to 1.8 min.", "r²SCAN single point, 4 runs (16 atoms, spin-polarised, light settings): from 10 s (144 k-points) to 12 s (128 k-points) on 16 vCPUs (AMD EPYC), summing to 44 s.", "r²SCAN relaxation, 2 runs (8 atoms, 5 steps): 8 s (288 k-points) and 9 s (672 k-points) on 16 vCPUs (AMD EPYC).", "r²SCAN single point with band energies (8 atoms, 360 k-points, bands at 283 k-points): 10 s on 16 vCPUs (AMD EPYC).", "r²SCAN single point with density of states (8 atoms, 216 k-points, 1,728-point k-mesh for the density of states): 8 s on 16 vCPUs (AMD EPYC).", "r²SCAN+SOC single point with density of states (8 atoms, 216 k-points, 1,728-point k-mesh for the density of states): 22 s on 16 vCPUs (AMD EPYC).", "Together these used 35 vCPU-minutes."]}}